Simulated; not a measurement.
{"formula": "UPTe", "space_group": "I4/mmm", "property": "altermagnetism and spin splitting", "method": {"name": "r²SCAN", "program": "dft", "known_error": "Its classing of a given order agreed with a second analysis for all 137 antiferromagnets in our tests, so it is as sure as the calculated order and structure."}, "notes": ["These values belong to the calculated collinear order, which may well not be the real one, and another order would have others.", "In the calculated order, spins are opposed in all of the U–U pairs at 3.81 Å and in none at 4.14 Å. The real crystal's pattern can be another.", "The values leave out spin–orbit coupling.", "The remaining notes are on the crystal's structure and ground state.", "A partly filled 5f shell has several states in r²SCAN, and a calculation can end in one that is up to 0.1 eV per atom above the lowest, with another gap and another ranking of the magnetic orders. In our tests, r²SCAN's volumes for metals with moments on uranium ran from 4% too small to 7% too large.", "The moments on uranium are the spins alone, without the orbital moment, which opposes the spin and is usually as large or larger. The real moments on uranium, and their order, may be quite different, and in many such metals they vanish.", "DFT can miss strong correlation in the 5f bands of uranium, so the real states at the Fermi level may be quite different.", "r²SCAN can give a metal moments that are too large, or that the real one lacks, and can choose the wrong order."], "caution": "The crystal's structure or ground state is in some doubt; see the notes after the results.", "values": {"is_altermagnet": false, "largest_spin_moment_within_a_sphere_μB": 2.09}, "measured": ["Measured: ordered moment 1.4 μB (UGeTe type, for U).", "Measured: ordered moment 1.44 μB (for U, 4.2 K, neutron powder diffraction)."], "structure": {"cell": {"a": 4.141, "c": 17.098}, "sites": [["U", "4e", 0, 0, 0.1115], ["P", "4c", 0, 0.5, 0], ["Te", "4e", 0, 0, 0.3161]], "relaxed_in": "r²SCAN", "starting_structure": "a measured one from the Crystallography Open Database"}, "ground_state": {"method": "r²SCAN", "program": "dft", "energy_above_hull_meV_per_atom": 6, "magnetic_order": "antiferromagnetic"}, "notes_on_the_results": {"notes": ["It isn't an altermagnet, since an inversion takes one spin's atoms to the other's, which makes the two spins' bands the same at every k-point. None of the orders that were searched is one.", "The remaining notes are on the crystal's structure and ground state.", "A distortion to a lower symmetry strains the crystal by up to 0.5%, which is averaged out in the structure that is given."]}}